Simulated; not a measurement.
{"title": "Diffusion of La through ScAl, by Sc vacancies", "series": ["Guests in ScAl, on the Sc site", "La in intermetallic compounds, on a host atom's site"], "method": "Plane-wave PAW DFT in our DFT code, in a neutral periodic cell of the ideal crystal, of fixed size, at 0 K, with no zero-point energy or spin–orbit coupling. The learned potential PET-OMat-S 1.0 proposed starting structures, and gives none of the values. r²SCAN relaxed them with quicker settings: a 2×2×2 k-mesh, a smearing of 0.2 eV, coarser grids, larger cores for a host's late metals, and plane waves that fade out around 390 eV. r²SCAN's energies are single points at those structures, on a 5×5×5 mesh (interpolated from a coarser one) with that cutoff at 390 eV and a search for lower electronic and magnetic states, and are extrapolated from a smearing of 0.1 eV to none. PBEsol, RPBE and optB86b-vdW gave single points on the coarse mesh, with spin only where r²SCAN has moments and with those structures stretched to each one's own lattice, and take r²SCAN's correction for the mesh.", "search": "The potential found 6 forms and tried 30 paths between them. r²SCAN then made 7 relaxations, screened the saddles that could matter by single points, and made 3 climbing-image elastic bands, from bent starts. No saddle's vibrations were calculated. The search allows one vacancy, within 6.1 Å of the guest, and at most one host atom on a wrong site, so it leaves out clusters of vacancies. This is diffusion through the perfect lattice, while in a real film grain boundaries are often much faster.", "definitions": "The migration barrier is the highest saddle of the lowest path found on which the guest can travel without end, over the defect's lowest form. The pair has to travel as a whole, so the vacancy must also get round the guest, or leave it and come back. A binding energy is positive where the two attract. The activation energies are the highest saddle over the lone guest on its site, with and without the cost of making the vacancy, and hold at low temperature while few guests are paired. But where a vacancy costs less than the binding energy, most guests on these sites are paired in equilibrium, so the one with equilibrium vacancies counts from the pair, and equals the migration barrier. Clusters aren't allowed for. A guest that prefers another sort of site has to pay that difference too. A removed host atom goes to a reservoir at either of two limits. Each is where the host meets that pure element (hexagonal close-packed Sc; face-centred cubic Al) or, if that comes first, where the other element's vacancies cost nothing. Each method has its own limits, which are named as in r²SCAN. These are outer bounds, which ignore antisites, the host's other compounds and any that the guest would form. A relaxation volume is by how much the defect would swell a free crystal, and directions are on the conventional cell's three axes.", "known_errors": "Against measurements, the main method's activation energies with equilibrium vacancies, taken at a pure element's chemical potential or midway between the two and not at these records' narrower limits, were 51% off on average (2.25 eV, and at worst 101% too high, for Mo in MoSi₂) for 10 cases in TiC, ZrC, NbC, NiAl, MoSi₂, TiSi₂, CoSi₂ and TiN, and 9 were too high. That misses our mark for the values. The other functionals erred alike. The cell's size and the search's limits explain a part. The rest, which wasn't tested, is probably that real samples are off stoichiometry, and diffuse by clusters of defects or along boundaries. So diffusion in a real film may be many decades faster. The barrier wasn't checked apart from the other terms. In tests, a final mesh 1.6 times as dense moved 9 barriers by 0.01 eV on average (0.4% of their size, and 0.03 eV at most), and 21 vacancies' formation energies by 0.03 eV on average (1.4% of their size, and 0.13 eV at most). Cells of twice the size moved 14 barriers by 0.09 eV on average (3.0% of their size, and 0.39 eV at most), and 12 vacancies' formation energies by 0.07 eV on average (2.3% of their size, and 0.29 eV at most). VASP in our DFT code's place moved 7 barriers by 0.01 eV on average (0.3% of their size, and 0.02 eV at most), and 4 vacancies' formation energies by 0.01 eV on average (0.3% of their size, and 0.02 eV at most). The search can miss a lower path or form. Of 53 routes that a test searched again, twice as hard and with other potentials, 4 ended with a saddle or a resting form over 0.1 eV lower, and 2 with one that much higher, by up to 23% of the barrier. Binding energies are less sure in proportion. The denser mesh moved 7 of them by 0.03 eV on average (9% of their size, and 0.06 eV at most), and the larger cells moved 10 by 0.04 eV (10%, and 0.14 eV at most).", "doubts": ["Some of these results are doubtful; see the notes after them."], "host": {"name": "ScAl", "structure": "CsCl type", "space_group": "Pm-3m (221)", "r²SCAN lattice constants, Å": [3.371, 3.371, 3.371], "r²SCAN bulk modulus, GPa": 81, "supercell": "108 sites, at least 14.3 Å from their images", "formation energy, eV per atom": {"r²SCAN": -0.49, "PBEsol": -0.47, "RPBE": -0.43, "optB86b-vdW": -0.48}, "r²SCAN mean Bader charges, e": {"Sc": 1.28, "Al": -1.28}, "r²SCAN chemical potentials, in eV from the pure elements'": {"Sc-rich": {"Sc": 0.0, "Al": -0.98}, "Al-rich": {"Sc": -0.98, "Al": 0.0}}}, "values": {"migration barrier, eV": {"r²SCAN": 1.86, "PBEsol": 1.86, "RPBE": 1.61, "optB86b-vdW": 1.77}, "vacancy's formation energy, eV": {"against pure Sc": {"r²SCAN": 1.25, "PBEsol": 1.28, "RPBE": 1.04, "optB86b-vdW": 1.15}, "Sc-rich": {"r²SCAN": 1.25, "PBEsol": 1.28, "RPBE": 1.04, "optB86b-vdW": 1.15}, "Al-rich": {"r²SCAN": 0.26, "PBEsol": 0.35, "RPBE": 0.17, "optB86b-vdW": 0.2}}, "activation energy with equilibrium vacancies, eV": {"Sc-rich": {"r²SCAN": 2.85, "PBEsol": 2.92, "RPBE": 2.43, "optB86b-vdW": 2.69}, "Al-rich": {"r²SCAN": 1.87, "PBEsol": 1.98, "RPBE": 1.61, "optB86b-vdW": 1.77}}, "binding energy of the lowest pair, eV": {"r²SCAN": 0.26, "PBEsol": 0.23, "RPBE": 0.22, "optB86b-vdW": 0.23}, "activation energy at a fixed concentration of vacancies, eV": {"r²SCAN": 1.6, "PBEsol": 1.63, "RPBE": 1.39, "optB86b-vdW": 1.54}, "r²SCAN binding energy of a pair 5.84 Å apart, eV": 0.26, "the path's highest hop that moves the guest": {"in which": "the guest moves 3.67 Å", "its top over the lowest pair, eV": {"r²SCAN": 1.3, "PBEsol": 1.4, "RPBE": 1.14, "optB86b-vdW": 1.29}}, "directions": "That barrier is for travel in all three dimensions.", "agreement": "r²SCAN, PBEsol, RPBE and optB86b-vdW put the migration barrier from 1.61 to 1.86 eV, a spread of 13% of r²SCAN's value."}, "rates": {"about": "Each is log₁₀ of a rate in s⁻¹, as ν exp(−E/kT) with that functional's energy. ν is 3.8 THz, the frequency in a sine-shaped well of the limiting hop's r²SCAN height, length and mass. That leaves out the entropy and the number of equivalent hops, which can add two or more decades, and an error of 0.1 eV is 0.75 decades at 400 °C.", "one pair's passages over the highest saddle": {"100 °C": {"r²SCAN": -12.6, "PBEsol": -12.6, "RPBE": -9.2, "optB86b-vdW": -11.3}, "400 °C": {"r²SCAN": -1.4, "PBEsol": -1.4, "RPBE": 0.5, "optB86b-vdW": -0.7}, "800 °C": {"r²SCAN": 3.8, "PBEsol": 3.8, "RPBE": 5.0, "optB86b-vdW": 4.3}}}, "the lowest form, in r²SCAN": {"form": "The guest is on a site of Sc, 0.1 Å from its centre. Empty site: Sc (5.7 Å from the guest).", "guest's nearest atoms' distances, Å": {"Al": [3.06, 3.06, 3.06, 3.14, 3.14, 3.14, 3.19, 3.33], "Sc": [3.33, 3.33, 3.34, 3.39, 3.4, 3.4]}, "guest's Bader charge, e": 0.77, "guest's Bader volume, Å³": 23.7, "guest's moment, μB": 0.0, "relaxation volume, Å³": 5.2, "atoms around the guest (x y z from it, Å)": "Al 1.88 1.71 1.71; Al -1.71 1.71 -1.88; Al -1.71 -1.88 1.71; Al 1.85 1.74 -1.85; Al -1.74 -1.85 -1.85; Al 1.85 -1.85 1.74; Al 1.84 -1.84 -1.84; Al -1.92 1.92 1.92; Sc -3.33 0.00 0.00; Sc 0.00 3.33 0.01; Sc 0.00 0.00 3.34; Sc 0.09 -0.09 -3.39; Sc 0.09 -3.39 -0.09; Sc 3.40 -0.09 -0.08"}, "the highest saddle, in r²SCAN": {"on a hop in which": "an atom of Sc moves 3.6 Å", "that atom's nearest atoms' distances, Å": {"Al": [2.71, 2.71, 2.72, 2.72]}, "guest's nearest atoms' distances, Å": {"Al": [3.01, 3.01, 3.1, 3.1, 3.11, 3.11, 3.13, 3.13], "Sc": [3.24, 3.31, 3.4, 3.4, 3.4, 3.76]}, "guest's Bader charge, e": 0.76, "guest's Bader volume, Å³": 23.4, "guest's moment, μB": 0.0, "relaxation volume, Å³": 16.1, "atoms around the guest (x y z from it, Å)": "Al -1.62 1.56 2.00; Al -1.62 -1.56 2.00; Al 1.72 -1.92 -1.72; Al 1.71 1.92 -1.72; Al 1.78 2.00 1.57; Al 1.78 -2.01 1.56; Al -1.97 -1.66 -1.78; Al -1.97 1.67 -1.78; Sc 3.24 0.00 -0.04; Sc -0.03 0.00 -3.31; Sc -0.20 3.40 0.00; Sc -0.21 -3.40 0.00; Sc -3.40 0.00 0.18"}, "path": {"about": "Energies here are r²SCAN's with the quicker settings, over form A, which is the lowest with the final ones. These hops can be repeated without end, and each round advances the guest by 1.95 Å along [1 1 1] on average.", "forms": {"A": {"energy, eV": 0.0, "form": "The guest is on a site of Sc, 0.1 Å from its centre. Empty site: Sc (5.7 Å from the guest)."}, "B": {"energy, eV": 0.05, "form": "The guest is on a site of Sc, 0.05 Å from its centre. Empty site: Sc (4.7 Å from the guest)."}, "C": {"energy, eV": 0.52, "form": "The guest is on a site of Sc, 0.15 Å from its centre. Empty site: Sc (3.5 Å from the guest)."}}, "hops": [{"from": "A", "to": "B", "in which": "an atom of Sc moves 3.62 Å", "top, eV": 1.62}, {"from": "B", "to": "C", "in which": "an atom of Sc moves 3.6 Å", "top, eV": 1.82}, {"from": "C", "to": "C", "in which": "the guest moves 3.67 Å", "top, eV": 1.19}, {"from": "C", "to": "B", "in which": "an atom of Sc moves 3.6 Å", "top, eV": 1.82}, {"from": "B", "to": "A", "in which": "an atom of Sc moves 3.62 Å", "top, eV": 1.62}]}, "notes_on_the_results": {"doubts": ["With the highest saddle the whole cell distorts (its far half by 0.15 Å), so that energy may depend much on the cell's size.", "In r²SCAN the guest and a vacancy on the Sc sites still attract by 0.26 eV when 5.84 Å apart. If that comes from the cell's size, that site's solution, binding and activation energies are off by up to as much.", "A host atom's hop limits the path, and atoms can take wrong sites well under its top. Cycles with two host atoms on wrong sites weren't tried, so the barrier is an upper bound."]}, "run_times": ["r²SCAN relaxation of the perfect supercell, in our DFT code (108 atoms): 83 s on 16 vCPUs (AMD EPYC).", "r²SCAN single points at the full cutoff, on the fine mesh with a search for lower electronic states, and on the coarse mesh, in our DFT code, 8 runs (107 to 108 atoms): 26 to 39 s each on one H100.", "single points in PBEsol, RPBE, optB86b-vdW, in our DFT code, 4 runs (107 to 108 atoms): 11 to 33 s each on one H100.", "relaxations of a reference crystal or molecule in each functional, in our DFT code, 8 runs (1 to 4 atoms): 5 to 22 s each on 8 vCPUs (AMD EPYC, Intel Xeon).", "a search for forms and paths with the learned potential PET-OMat-S 1.0, which only proposes structures (107 atoms): 426 s on 8 vCPUs (AMD EPYC).", "a stretch of the search for the lowest path, which is many r²SCAN relaxations and elastic bands, in our DFT code (107 atoms): 62 s on one H100.", "a search for single sites' forms with the learned potential PET-OMat-S 1.0, which only proposes structures, 2 runs (107 to 108 atoms): 51 to 115 s each on 4 vCPUs (AMD EPYC, Intel Xeon).", "r²SCAN relaxations of one site, in our DFT code, 2 runs (107 to 108 atoms): 69 to 159 s each on 8 vCPUs (AMD EPYC, AMD EPYC 9755)."]}